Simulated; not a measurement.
{"formula": "CuSe2", "space_group": "Pa-3", "property": "Bader charges", "method": {"name": "r²SCAN, with Bader's analysis of the density", "program": "our DFT code", "known_error": "In our tests on over 100 crystals, our DFT code's and VASP's mean charges of an element differed by 0.01 e in the median, and by about 0.3 e at most, in perchlorates, where our DFT code's match a calculation with all the electrons."}, "notes": ["A Bader charge is not an oxidation state: in a salt it's usually smaller, and in an alloy it also counts how the atoms share the space.", "Our own script averages the atoms' charges, and gives any maximum of the density on a bond between two like atoms of a non-metal or metalloid to those atoms.", "Electrons between the atoms, as in an electride, count as an atom's unless the density has a maximum there.", "The remaining notes are on the crystal's structure and ground state.", "The measured crystal that matches it was made under high pressure, and may be only metastable at normal pressure.", "A real form can lie above another if it is made at high pressure or temperature. DFT can also misrank two forms, as r²SCAN puts rutile above anatase, and hcp Co above bcc."], "caution": "The crystal's structure or ground state is in some doubt; see the notes after the results.", "structure": {"cell": {"a": 6.132}, "sites": [["Cu", "4a", 0, 0, 0], ["Se", "8c", 0.3901, 0.3901, 0.3901]], "relaxed_in": "r²SCAN", "starting_structure": "a measured one from the Crystallography Open Database"}, "values": {"mean_charges_e": {"Cu": 0.54, "Se": -0.27}, "mean_basin_volumes_Å3": {"Cu": 12.2, "Se": 22.7}}, "ground_state": {"method": "r²SCAN", "program": "our DFT code", "energy_above_hull_meV_per_atom": 9, "magnetic_order": "none"}, "notes_on_the_results": {"notes": ["The remaining notes are on the crystal's structure and ground state.", "Another structure of this formula, a measured one (COD 4105298) in space group Pnnm, lies 6 meV per atom below the crystal."]}, "run_times": {"this_property": ["Our DFT code, r²SCAN single point with Bader charges (12 atoms, 432 k-points): 23 s on 4 vCPUs (AMD EPYC)."]}}